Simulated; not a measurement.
{"material": "amorphous SiO₂/largely crystalline HfO₂ with an oxide layer of 75% Al and 25% Ge", "family": "dipole layers between amorphous silica and largely crystalline hafnia", "design": {"dopant": "Ge", "codopant": "Al", "share": 75}, "added_cations_1e14_per_cm2": {"Al": 5.44, "Ge": 1.81}, "method": "Learned potentials made this structure. NEP89 quenched the two films, and PET-MAD relaxed them, and then, with every mass set to 25 u, melted the middle of the stack at 5000 K, held it at 3200 K for 4.5 ps, cooled it to 1400 K in 9 ps and then to 100 K, and relaxed it. r²SCAN at 500 eV (PAW, Γ point, dipole correction) then relaxed it for up to 12 steps, towards 0.12 eV/Å. Atoms tagged 0 stayed where the potentials put them, and those tagged 2 moved as one body. The undoped stacks' and crystalline oxides' values were calculated beforehand in the DFT code, with the same PAW files. A threshold shift is the vacuum step of a blank, which is the same stack with a layer of HfO₂, less this stack's.", "check_against_measurements": "This method missed its check: for six elements, differences between mean shifts were 0.32 V off, where 0.25 was allowed and predicting no change gives 0.44. That supports a large change's direction, and not its size. The other quantities are unchecked. Measured with Al alone, in other stacks: +40 mV for each 10¹⁴/cm² (Suarez-Segovia et al., IEEE Electron Device Letters), and +0.12 V for 0.56 nm of its oxide (Zheng et al., IEEE Transactions on Electron Devices, 2022). No measured shift was compared for Ge.", "limits": "There is no silicon channel, gate metal or fixed charge, and the layer was put at the interface by hand. The potentials have no explicit long-range electrostatics. PET-MAD's energies favour large dipoles more than r²SCAN's do, so it probably exaggerates differences between layers. The slab's free faces can set its gap. The melt's height is fixed by an assumed volume for each oxide, which the added thickness mostly repeats.", "note": "This is one small glass. Its step scatters from glass to glass by 0.6 to 1.2 V, depending on the layer, so only the mean of many is a prediction. A state's shares are as the DFT code divides it among the atoms, and another division would give other shares.", "zero_of_the_shifts": "The blank only adds HfO₂ to HfO₂, which should shift nothing, yet its vacuum step lies 0.26 ± 0.05 V from that of the stack with no layer, for an unknown cause. So the zero of these shifts is unsure by about that much, and those from the blank were mostly more negative than the measured ones.", "threshold_shift_of_all_cells_V": {"mean": 0.224, "standard_error": 0.083, "cells": 125, "mean_from_the_stack_with_no_layer": 0.476}, "r2SCAN": {"vacuum_step_hafnia_less_silica_eV": -1.136, "slab_gap_eV": 4.007, "highest_filled_state_shares": {"O": 0.96, "Si": 0.0, "Hf": 0.04, "Al": 0.0, "Ge": 0.0}, "lowest_empty_state_shares": {"O": 0.39, "Si": 0.0, "Hf": 0.59, "Al": 0.02, "Ge": 0.0}, "threshold_shift_V": -0.357, "largest_force_left_eV_per_angstrom": 0.104, "dopants": {"Al": {"effective_coordination_number": 4.18, "oxygen_bond_angstrom": 1.8, "share_of_its_oxygens_on_Si": 0.16, "share_of_its_oxygens_on_Hf": 0.63}, "Ge": {"effective_coordination_number": 3.86, "oxygen_bond_angstrom": 1.755, "share_of_its_oxygens_on_Si": 0.12, "share_of_its_oxygens_on_Hf": 0.5}}, "Si_O_Si_bridges": 46, "oxygens_on_one_Si": 4, "O_O_bonds": 0}, "HSE06_on_that_structure": {"vacuum_step_hafnia_less_silica_eV": -1.259, "slab_gap_eV": 5.111}, "structure_from_the_learned_potentials": {"cell_angstrom": [10.5, 10.5, 29.0], "elements": "O Si Si O O Si Si O O Si O O Si O O O O O Si O O O O O O O O O Si O O Si O O O Si Si O O O Si O O O Si O O Si O O Si Si Si O Si O O O O Si O O Si Si Si O Si Si O O O O Hf Hf O Hf Hf O O O Hf Hf O O O O O O O O O O Hf O O O Hf Hf Hf O O O O O O Hf O Hf O O O O O O O O O Hf Hf Hf O O O Hf O O O Hf O O Hf Hf Hf O O Hf O O Hf O O Hf O Hf O O O O O O Al O Al Al Ge O O O Al Al Ge O O O Al", "tags": "100010111110100100110000101010101110111100001000010111000110101000100110121112112212122212122221121221112221121211222221211111121211212222111122111111111111111111111", "positions_angstrom": [[0.082, 10.468, 10.255], [2.773, 7.508, 6.271], [5.548, 6.995, 7.075], [3.584, 1.217, 8.016], [2.693, 1.152, 10.419], [3.217, 6.475, 8.782], [0.057, 4.882, 10.717], [3.006, 2.733, 12.451], [4.649, 10.018, 10.174], [4.958, 9.816, 11.784], [8.285, 2.527, 9.361], [2.497, 7.604, 7.871], [2.67, 1.215, 12.046], [8.548, 8.969, 6.113], [0.393, 4.509, 6.85], [9.175, 10.126, 12.285], [6.854, 7.806, 7.587], [10.115, 5.268, 9.213], [4.04, 0.941, 9.544], [4.79, 8.327, 12.466], [9.142, 8.653, 8.684], [6.147, 5.694, 6.314], [2.276, 0.732, 5.884], [8.913, 0.657, 7.65], [1.429, 4.024, 10.824], [10.33, 0.14, 5.506], [1.2, 0.719, 12.541], [8.212, 4.478, 7.557], [0.261, 10.089, 11.839], [4.796, 1.503, 5.734], [9.288, 4.083, 11.334], [2.027, 4.667, 6.804], [2.784, 6.826, 10.355], [2.804, 9.191, 15.284], [5.179, 2.029, 9.954], [0.05, 9.358, 9.104], [5.371, 3.638, 9.774], [3.883, 0.252, 12.589], [6.476, 10.221, 12.194], [1.124, 8.689, 12.019], [6.69, 4.342, 7.014], [7.545, 0.778, 5.39], [4.416, 7.71, 6.119], [2.776, 3.269, 6.394], [7.847, 0.339, 11.598], [5.593, 3.934, 8.156], [2.401, 5.958, 5.836], [9.656, 5.201, 7.665], [9.346, 6.672, 7.054], [7.908, 1.94, 11.886], [8.824, 0.057, 6.118], [2.866, 4.13, 11.6], [1.351, 7.432, 10.958], [0.754, 8.035, 9.625], [1.202, 10.078, 6.211], [2.55, 5.073, 8.292], [4.798, 6.534, 8.436], [0.39, 6.252, 11.519], [4.06, 4.295, 10.469], [6.364, 1.635, 6.147], [6.68, 4.044, 10.662], [6.475, 1.238, 7.729], [8.051, 3.174, 10.84], [3.366, 1.736, 6.501], [7.773, 1.135, 8.712], [0.888, 9.844, 7.802], [5.53, 7.842, 13.836], [8.456, 7.984, 7.379], [6.737, 3.186, 5.902], [2.938, 5.267, 12.716], [7.669, 0.127, 9.978], [1.851, 8.677, 5.618], [4.923, 3.452, 19.166], [4.506, 2.272, 23.184], [8.602, 9.062, 15.464], [8.104, 4.014, 19.501], [0.928, 9.242, 19.085], [2.755, 1.123, 23.608], [3.441, 1.224, 15.366], [6.694, 2.502, 19.243], [2.753, 10.189, 22.081], [6.258, 10.188, 22.079], [2.973, 5.119, 19.83], [4.506, 3.525, 21.602], [5.01, 2.626, 17.184], [6.258, 8.815, 23.549], [9.756, 8.814, 23.56], [8.017, 8.777, 21.598], [9.321, 6.306, 14.964], [2.754, 6.376, 23.61], [6.197, 10.409, 19.8], [4.506, 0.8, 21.794], [9.753, 4.934, 22.085], [8.005, 6.052, 21.79], [6.257, 1.123, 23.607], [2.659, 9.889, 20.038], [8.283, 8.101, 19.674], [4.505, 7.522, 23.181], [2.39, 7.811, 16.588], [0.998, 8.776, 21.598], [8.008, 3.527, 21.601], [9.492, 9.888, 20.01], [6.839, 6.874, 16.154], [9.626, 3.236, 15.959], [1.005, 0.803, 21.792], [2.752, 4.936, 22.088], [4.504, 6.05, 21.795], [0.981, 5.828, 19.326], [9.837, 4.895, 20.072], [6.257, 3.564, 23.556], [4.322, 7.7, 17.468], [8.008, 0.803, 21.789], [7.902, 9.215, 18.07], [0.508, 8.484, 17.058], [1.005, 3.525, 21.605], [2.752, 8.815, 23.549], [6.256, 6.374, 23.608], [8.008, 2.27, 23.183], [6.256, 4.936, 22.084], [6.168, 8.531, 17.204], [4.507, 8.775, 21.598], [6.134, 4.942, 20.008], [4.883, 6.476, 14.513], [8.016, 0.778, 18.877], [6.282, 7.55, 19.114], [0.477, 0.539, 15.68], [2.238, 7.444, 18.837], [8.007, 7.522, 23.18], [5.136, 10.291, 17.148], [9.751, 3.562, 23.559], [0.108, 2.09, 17.147], [4.177, 0.171, 19.002], [1.002, 7.523, 23.182], [1.967, 2.67, 16.983], [9.752, 6.371, 23.61], [9.756, 10.184, 22.083], [9.756, 1.119, 23.61], [1.003, 6.051, 21.794], [4.436, 6.561, 19.178], [10.16, 7.471, 19.43], [2.232, 6.316, 15.422], [9.277, 5.062, 16.498], [2.756, 3.565, 23.56], [1.005, 2.269, 23.187], [4.864, 5.19, 17.786], [5.549, 9.019, 14.994], [8.153, 5.362, 18.082], [6.927, 4.119, 15.908], [3.682, 1.959, 19.36], [2.376, 10.221, 17.709], [3.329, 5.54, 14.352], [9.987, 0.227, 17.882], [4.896, 0.163, 15.346], [5.567, 5.31, 16.032], [8.102, 7.498, 14.91], [6.018, 1.429, 14.866], [0.458, 5.261, 17.557], [4.102, 4.269, 15.339], [3.513, 2.817, 16.168], [2.175, 0.164, 15.97], [6.547, 2.404, 16.176], [7.67, 1.352, 17.006], [9.3, 2.481, 18.848], [7.098, 7.525, 13.487], [9.936, 9.727, 16.382]]}, "structure_after_r2SCAN": {"cell_angstrom": [10.5, 10.5, 29.0], "elements": "O Si Si O O Si Si O O Si O O Si O O O O O Si O O O O O O O O O Si O O Si O O O Si Si O O O Si O O O Si O O Si O O Si Si Si O Si O O O O Si O O Si Si Si O Si Si O O O O Hf Hf O Hf Hf O O O Hf Hf O O O O O O O O O O Hf O O O Hf Hf Hf O O O O O O Hf O Hf O O O O O O O O O Hf Hf Hf O O O Hf O O O Hf O O Hf Hf Hf O O Hf O O Hf O O Hf O Hf O O O O O O Al O Al Al Ge O O O Al Al Ge O O O Al", "tags": "100010111110100100110000101010101110111100001000010111000110101000100110121112112212122212122221121221112221121211222221211111121211212222111122111111111111111111111", "positions_angstrom": [[0.103, 10.476, 10.246], [2.773, 7.508, 6.271], [5.548, 6.995, 7.075], [3.584, 1.217, 8.016], [2.695, 1.171, 10.42], [3.217, 6.475, 8.782], [0.044, 4.874, 10.71], [3.006, 2.767, 12.426], [4.636, 10.034, 10.113], [4.954, 9.83, 11.709], [8.276, 2.527, 9.361], [2.497, 7.604, 7.871], [2.683, 1.242, 12.044], [8.548, 8.969, 6.113], [0.393, 4.509, 6.85], [9.184, 10.13, 12.265], [6.854, 7.806, 7.587], [10.115, 5.268, 9.213], [4.033, 0.966, 9.535], [4.714, 8.329, 12.309], [9.142, 8.653, 8.684], [6.147, 5.694, 6.314], [2.276, 0.732, 5.884], [8.913, 0.657, 7.65], [1.408, 4.003, 10.775], [10.33, 0.14, 5.506], [1.219, 0.722, 12.531], [8.212, 4.478, 7.557], [0.273, 10.097, 11.828], [4.796, 1.503, 5.734], [9.278, 4.08, 11.335], [2.027, 4.667, 6.804], [2.779, 6.837, 10.343], [2.921, 9.504, 15.114], [5.175, 2.042, 9.958], [0.05, 9.358, 9.104], [5.369, 3.648, 9.773], [3.914, 0.277, 12.568], [6.469, 10.199, 12.142], [1.125, 8.689, 12.014], [6.69, 4.342, 7.014], [7.545, 0.778, 5.39], [4.416, 7.71, 6.119], [2.776, 3.269, 6.394], [7.846, 0.332, 11.585], [5.593, 3.934, 8.156], [2.401, 5.958, 5.836], [9.656, 5.201, 7.665], [9.346, 6.672, 7.054], [7.896, 1.931, 11.873], [8.824, 0.057, 6.118], [2.838, 4.143, 11.552], [1.346, 7.426, 10.954], [0.748, 8.034, 9.626], [1.202, 10.078, 6.211], [2.55, 5.073, 8.292], [4.798, 6.534, 8.436], [0.378, 6.248, 11.505], [4.052, 4.313, 10.447], [6.364, 1.635, 6.147], [6.675, 4.051, 10.662], [6.475, 1.238, 7.729], [8.04, 3.176, 10.84], [3.366, 1.736, 6.501], [7.773, 1.135, 8.712], [0.888, 9.844, 7.802], [5.486, 7.854, 13.659], [8.456, 7.984, 7.379], [6.737, 3.186, 5.902], [2.83, 5.325, 12.615], [7.682, 0.12, 9.966], [1.851, 8.677, 5.618], [4.827, 3.547, 18.901], [4.329, 2.51, 22.953], [8.47, 9.202, 15.191], [8.017, 4.124, 19.248], [0.745, 9.455, 18.822], [2.578, 1.362, 23.377], [3.262, 1.446, 15.094], [6.572, 2.631, 19.061], [2.576, 10.428, 21.85], [6.081, 10.426, 21.848], [2.794, 5.399, 19.598], [4.329, 3.763, 21.371], [4.88, 2.722, 16.942], [6.081, 9.054, 23.318], [9.579, 9.052, 23.329], [7.84, 9.015, 21.366], [9.294, 6.46, 14.707], [2.577, 6.614, 23.378], [6.053, 10.547, 19.563], [4.329, 1.039, 21.562], [9.576, 5.173, 21.854], [7.828, 6.291, 21.558], [6.08, 1.361, 23.376], [2.447, 10.124, 19.8], [8.111, 8.36, 19.461], [4.328, 7.761, 22.95], [2.32, 8.09, 16.415], [0.821, 9.015, 21.366], [7.831, 3.765, 21.369], [9.301, 10.148, 19.774], [6.803, 6.982, 15.947], [9.561, 3.371, 15.644], [0.828, 1.042, 21.561], [2.575, 5.174, 21.856], [4.327, 6.288, 21.563], [0.812, 6.068, 19.075], [9.632, 5.167, 19.829], [6.08, 3.803, 23.324], [4.208, 7.851, 17.375], [7.831, 1.042, 21.558], [7.739, 9.414, 17.802], [0.399, 8.683, 16.712], [0.828, 3.764, 21.374], [2.574, 9.054, 23.318], [6.078, 6.613, 23.377], [7.831, 2.509, 22.952], [6.078, 5.175, 21.853], [6.045, 8.664, 16.94], [4.33, 9.013, 21.366], [5.938, 5.135, 19.767], [4.829, 6.504, 14.336], [7.847, 0.93, 18.613], [6.245, 7.668, 18.889], [0.328, 0.704, 15.406], [1.937, 7.714, 18.542], [7.83, 7.761, 22.949], [4.969, 10.389, 16.904], [9.574, 3.801, 23.328], [-0.058, 2.231, 16.905], [4.018, 0.274, 18.757], [0.825, 7.762, 22.951], [1.811, 2.755, 16.801], [9.575, 6.609, 23.378], [9.579, 10.423, 21.852], [9.578, 1.358, 23.379], [0.826, 6.29, 21.562], [4.467, 6.614, 19.004], [9.943, 7.7, 19.146], [2.178, 6.608, 15.239], [9.182, 5.166, 16.201], [2.578, 3.804, 23.329], [0.828, 2.508, 22.956], [4.801, 5.297, 17.54], [5.476, 9.038, 14.799], [7.942, 5.27, 17.704], [6.729, 4.134, 15.493], [3.578, 2.08, 19.108], [2.226, 10.378, 17.451], [3.204, 5.693, 14.227], [9.836, 0.357, 17.608], [4.562, 0.136, 15.052], [5.463, 5.357, 15.793], [8.034, 7.61, 14.693], [5.816, 1.352, 14.627], [0.299, 5.386, 17.339], [3.901, 4.408, 15.2], [3.352, 2.947, 15.983], [2.021, 0.411, 15.742], [6.351, 2.432, 15.841], [7.56, 1.554, 16.751], [9.204, 2.614, 18.636], [7.035, 7.543, 13.268], [9.792, 9.891, 16.09]]}, "run_times": ["melt and quench of 2 cells with the learned potential PET-MAD, 64 runs (165 atoms): 2,256 to 6,742 s each on 4 vCPUs (AMD EPYC, Intel Xeon).", "r²SCAN relaxation, 128 runs (165 atoms): 96 to 715 s each on 16 vCPUs (AMD EPYC, Intel Xeon).", "HSE06 single point, 4 runs (165 atoms): 383 to 537 s each on 16 vCPUs (AMD EPYC)."]}